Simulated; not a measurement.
{"formula": "Ag5CuCl8", "space_group": "I-4", "property": "band gap", "method": {"name": "HSE06, without phonons or spin–orbit coupling", "program": "dft", "known_error": "In our tests HSE06 and r²SCAN disagreed on which magnets are half-metals, as on Co₂MnSi and Co₂FeSi, and we have no test of one spin's gap against measurement."}, "notes": ["HSE06 exaggerates a metal's splitting of the spins, and can make a half-metal of one that really has no such gap, or no moments.", "The calculation keeps the crystal's symmetry, so it could miss a gap that needs orbitals or charges to order, or atoms to pair.", "The remaining notes are on the crystal's structure and ground state.", "r²SCAN binds monovalent Cu in halides too weakly against divalent Cu and the metal, by 0.3 to 0.5 eV for each Cu atom in our tests against measurement. So it makes the real CuCl, CuBr and CuI unstable, and halides with less Cu too stable.", "Without a U, r²SCAN+rVV10 can turn an insulating oxide or halide with moments into a metal.", "r²SCAN+rVV10 can give a metal moments that are too large, or that the real one lacks, and can choose the wrong order."], "caution": "Some of these results are doubtful; see the notes after them.", "structure": {"cell": {"a": 8.791, "c": 8.014}, "sites": [["Ag", "2a", 0, 0, 0], ["Ag", "8g", 0.207, 0.2618, 0.6071], ["Cu", "2c", 0, 0.5, 0.25], ["Cl", "8g", 0.0282, 0.2542, 0.3369], ["Cl", "8g", 0.0544, 0.2712, 0.8857]], "relaxed_in": "r²SCAN+rVV10", "starting_structure": "a calculated one from the Alexandria database"}, "values": {"band_gap_eV": 0.0, "gap_of_one_spin_eV": 3.42, "sizes_of_the_largest_moments_within_atomic_spheres_μB": {"Cu": 0.67, "Ag": 0.11, "Cl": 0.1}}, "ground_state": {"method": "r²SCAN+rVV10", "program": "dft", "energy_above_hull_meV_per_atom": 36, "band_gap_eV": 0.0, "magnetic_order": "ferromagnetic"}, "notes_on_the_results": {"notes": ["It is a half-metal in HSE06: the majority spin has a gap of 3.42 eV, with the Fermi level about 0.1 eV above the gap's lower edge.", "In r²SCAN+rVV10 it isn't a half-metal.", "HSE06's run for the gap ends with other moments than the ground state's: the net moment per formula unit goes from 1.70 to 2.00 μB.", "The remaining notes are on the crystal's structure and ground state.", "The ground state's Fermi level lies about 0.3 eV below a gap of about 2.2 eV, with 2 holes between them for every 14 atoms."]}, "run_times": {"this_property": ["HSE06 single point with band energies, 2 runs (14 atoms, 45 k-points, bands at 7 k-points, spin-polarised): 94 s to 2.2 min each on 16 vCPUs (Intel Xeon).", "PBEsol+U single point, 2 runs (14 atoms, 2×2×2 k-mesh, spin-polarised): 7 to 15 s each on 4 vCPUs (Intel Xeon).", "PBEsol+U search for the lowest filling of the orbitals (14 atoms, 2×2×2 k-mesh, spin-polarised, light settings): 13 s on 4 vCPUs (Intel Xeon).", "Together these used 63 vCPU-minutes."]}}